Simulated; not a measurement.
{"formula": "Ga2SnBi2", "space_group": "I4/mmm", "property": "relaxed structure and formation energy", "method": {"name": "r²SCAN+rVV10", "program": "dft", "known_error": "On compounds with a large volume per atom in our tests, it missed measured formation enthalpies by 0.06 eV per atom and volumes by 1.7% on average. Its competing phases and elements may have used one too. Put on one zero, their energies agreed within 0.13 meV per atom in nine of ten, but about one magnetic run in fifty ended in another state."}, "notes": ["The values with spin–orbit coupling rest on a further run, with no atom moved. All the others leave it out.", "The hull is built from a list of measured and predicted phases of these elements, in the same method. Most of those were relaxed by a learned potential and then loosely by DFT, which in a few left the potential's cell as it was.", "Without spin–orbit coupling, which lowers free atoms of Tl, Pb, Bi and Po, the cohesive energy is too high.", "The states at the Fermi level are averaged over about 0.1 eV.", "Our list of phases has no other structure of this formula, so none was compared."], "structure": {"cell": {"a": 3.86, "c": 17.281}, "sites": [["Ga", "4d", 0, 0.5, 0.25], ["Sn", "2a", 0, 0, 0], ["Bi", "4e", 0, 0, 0.3949]], "relaxed_in": "r²SCAN+rVV10", "before_relaxation": {"source": "a calculated one from the Alexandria database", "space_group": "I4/mmm", "cell": {"a": 3.933, "c": 17.466}, "sites": [["Ga", "4d", 0, 0.5, 0.25], ["Sn", "2a", 0, 0, 0], ["Bi", "4e", 0, 0, 0.3962]]}}, "values": {"formation_energy_eV_per_atom": 0.176, "energy_above_hull_meV_per_atom": 176, "cohesive_energy_eV_per_atom": 2.75, "band_gap_eV": 0.0, "states_at_fermi_level_per_eV_per_atom": 0.44, "unenhanced_sommerfeld_coefficient_mJ_per_K2_per_mol_of_atoms": 1.03, "density_g_per_cm3": 8.72, "volume_Å3_per_atom": 25.75, "magnetic_order": "none", "formation_energy_with_spin_orbit_eV_per_atom": 0.186, "band_gap_with_spin_orbit_eV": 0.0, "states_at_fermi_level_with_spin_orbit_per_eV_per_atom": 0.45, "dimensions_of_bonding": 3, "is_polar": false, "nearest_neighbours_Å": {"Ga–Ga": 2.73, "Ga–Bi": 3.16, "Sn–Bi": 3.28}, "neighbours": {"Ga": "4 Ga at 2.73 Å and 4 Bi at 3.16 Å", "Sn": "8 Bi at 3.28 Å [cube]", "Bi": "4 Ga at 3.16 Å, 4 Sn at 3.28 Å and 1 Bi at 3.63 Å"}, "shortest_distances_of_other_pairs_Å": {"Sn–Sn": 3.86}, "lowest_mixture_of_other_formulas": [{"formula": "Bi", "share_of_atoms": 0.4}, {"formula": "Ga", "share_of_atoms": 0.4}, {"formula": "Sn", "share_of_atoms": 0.2}], "energy_above_that_mixture_meV_per_atom": 176}, "notes_on_the_results": {"notes": ["DFT reaches this structure both by itself and after a learned potential has taken the relaxation's first steps. No distortion of lower symmetry was looked for, except any that an order of spins or orbitals brings, so the crystal may be unstable against one.", "The formation energy is relative to α-Ga, grey Sn and rhombohedral Bi.", "No moments survive from a start with parallel spins."]}, "run_times": {"relaxation_and_ground_state": ["The learned potential PET-MAD, first guess at the structure, which DFT may not use (5 atoms): 11 s on 4 vCPUs (AMD EPYC).", "r²SCAN+rVV10 single point, 4 runs (5 atoms): from 5 s to 8 s (both of those: 64 k-points, spin-polarised) on 4 vCPUs, summing to 27 s.", "r²SCAN+rVV10 relaxation, 5 runs (5 atoms): from 7 s (100 k-points, 4 steps) to 28 s (400 k-points, 9 steps) on 4 vCPUs, summing to 64 s.", "r²SCAN+rVV10 single point with band energies (5 atoms, 400 k-points, bands at 157 k-points): 23 s on 4 vCPUs (Intel Xeon Platinum 8375C).", "r²SCAN+rVV10 single point with density of states (5 atoms, 144 k-points, 1,152-point k-mesh for the density of states): 10 s on 4 vCPUs (Intel Xeon).", "r²SCAN+rVV10+SOC single point with density of states (5 atoms, 144 k-points, 1,152-point k-mesh for the density of states): 26 s on 4 vCPUs (Intel Xeon 6975P-C).", "Together these used 11 vCPU-minutes."]}}